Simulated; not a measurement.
{"series": "Ions by the loss of NCMe from Zn(NCMe)X2, in the gas", "what_changes": "the ligand X", "about": "These values are gathered from the members' own records, and the series may have further members that aren't given here. A pair of members is compared in the methods that have both. The methods disagree on it if two put it in opposite orders, each by more than any stated margin, and it's otherwise too close to tell if one is within that margin. Signs are counted likewise. A percentage is null where the mean size is within the margin. Agreement between methods doesn't show that they're right.", "quantities": [{"quantity": "the threshold at 0 K of dissociative ionisation, in eV", "methods_and_checks": ["A threshold is the least energy that an electron has to bring for the parts at rest, with no barrier or resonance calculated, and a negative one means that the step gives out energy. Single points in PySCF, in a triple-zeta basis with diffuse functions (quadruple zeta for CCSD(T)), on ωB97X-D3(BJ) structures, with a shared spin–orbit shift and, unless the value is vertical, zero-point energy. A member may never have been made. Each ion has the lowest form that any start reached. Other isomers weren't searched for, and may lie lower. The check that follows covers only the members that are marked as within it. On 16 measured thresholds of dissociative ionisation (of halomethanes, three hydrides and three carbonyls), ωB97M-V is off by a mean of 0.25 eV (2.1%), which passes the limit of 3% that was set beforehand, as do its trends."], "members": [{"member": "e⁻ + ZnMe2(NCMe) → ZnMe2⁺ + MeCN + 2 e⁻ (X = Me)", "ωB97M-V": 9.19, "PBE0-D3(BJ)": 8.96, "r²SCAN-D4": 8.91, "B2GP-PLYP-D3(BJ)": 9.08, "CCSD(T)": 9.22}, {"member": "e⁻ + ZnEt2(NCMe) → ZnEt2⁺ + MeCN + 2 e⁻ (X = Et)", "ωB97M-V": 8.41, "PBE0-D3(BJ)": 8.12, "r²SCAN-D4": 8.03, "B2GP-PLYP-D3(BJ)": 8.32}, {"member": "e⁻ + ZnCl2(NCMe) → ZnCl2⁺ + MeCN + 2 e⁻ (X = Cl)", "ωB97M-V": 12.35, "PBE0-D3(BJ)": 12.06, "r²SCAN-D4": 11.9, "B2GP-PLYP-D3(BJ)": 12.35, "CCSD(T)": 12.41}], "agreement": {"margin": 0.05, "all methods": {"on_each_member's_sign": {"agree": 3, "disagree": 0}, "on_each_pair's_order": {"agree": 3, "disagree": 0}}, "PBE0-D3(BJ) against ωB97M-V": {"on_each_member's_sign": {"agree": 3, "disagree": 0}, "on_each_pair's_order": {"agree": 3, "disagree": 0}, "mean_difference": -0.27, "mean_absolute_difference_as_percent_of_the_mean_size": 2.7, "mean_absolute_difference_in_changes_between_members_as_percent_of_their_mean_size": 1.5}, "r²SCAN-D4 against ωB97M-V": {"on_each_member's_sign": {"agree": 3, "disagree": 0}, "on_each_pair's_order": {"agree": 3, "disagree": 0}, "mean_difference": -0.37, "mean_absolute_difference_as_percent_of_the_mean_size": 3.7, "mean_absolute_difference_in_changes_between_members_as_percent_of_their_mean_size": 4.3}, "B2GP-PLYP-D3(BJ) against ωB97M-V": {"on_each_member's_sign": {"agree": 3, "disagree": 0}, "on_each_pair's_order": {"agree": 3, "disagree": 0}, "mean_difference": -0.0667, "mean_absolute_difference_as_percent_of_the_mean_size": 0.7, "mean_absolute_difference_in_changes_between_members_as_percent_of_their_mean_size": 2.8}, "CCSD(T) against ωB97M-V": {"on_each_member's_sign": {"agree": 2, "disagree": 0}, "on_each_pair's_order": {"agree": 1, "disagree": 0}, "mean_difference": 0.045, "mean_absolute_difference_as_percent_of_the_mean_size": 0.4, "mean_absolute_difference_in_changes_between_members_as_percent_of_their_mean_size": 0.9}}}]}